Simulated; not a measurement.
{"film": "amorphous In–Ga–Zn oxide (In:Ga:Zn = 3:1:2)", "defect": "one N in place of an O", "series": "N atoms in place of O in amorphous In–Ga–Zn oxide (In:Ga:Zn = 3:1:2), from site to site", "method": "Plane-wave PAW DFT in our DFT code, at the one k-point (¼, ¼, ¼) and at the film's own fixed lattice. r²SCAN found the structures, with the middle of a smooth cutoff at 330 eV in the searches and then at 540 eV. HSE06, DD-PBE0 and HISS are single points at those structures, at 510 eV. DD-PBE0 has 1/ε∞ = 0.26 of exact exchange, by the film's calculated ε∞, and HISS is a double range-separated hybrid. An even number of electrons was relaxed without spin, and then tested for a lower magnetic state in r²SCAN, but not in the hybrids. \"HSE06, relaxed\" is no single point, but has each structure converged again in HSE06. At each charge DFT relaxed starting structures about the site. Where a first round of those gave a form of the wanted sort, with an even number of electrons, a learned potential proposed more. The lowest form of that sort was taken, which needn't be the lowest in the cell. Where hops were searched, it then settled, step by step, into any lower minimum that it reaches with its charge kept, either over less than 0.2 eV or, if that minimum is no hop away, by a way no higher than its lowest hop. The film wasn't annealed about it. At −1 it's the ion N³⁻ at the chosen O's site, or within 2.5 Å of it. At 0 that N has one hole, and at +1 it's bonded to a neighbouring O, wherever the two then lie. A lone N with two holes, or one that is bonded to several O, wasn't searched. A single hole counts as trapped if two atoms have at least 0.45 of its spin in r²SCAN, by Hirshfeld's moments. r²SCAN tends to spread a hole, and to distort the film too little about it. It may find none where a hybrid would, and the hybrids' single points may bind one too weakly. That, or a missed form, would make the correlation energy U too low. A formation energy has the Fermi level at the same method's conduction edge, counts N from ½N₂ and O from ½O₂ at rest, and has Kumagai and Oba's correction for a charge's images. A level (q/q′) is the Fermi level at which those charges' lowest forms tie. Unless they say otherwise, levels are counted from the same method's conduction edge in the perfect cell, with its atoms at rest, so a positive one is in the band. The valence edge is that cell's highest filled level, and a level under it means that the holes would rather be in the band. Two charges' forms may lie at different places, and what is calculated from both then includes the energy of that move. The edges are from a 2×2×2 mesh through Γ. Electrons that spread over more than a quarter of the atoms are the band's, and give no value. Atoms' charges and spins, lengths and harmonic wavenumbers are r²SCAN's, the last with all but the defect's own atoms held. A free energy adds the ideal gases, those atoms' modes and an O₂'s spin states, less the chosen O's three modes for each O of the film that those atoms include or replace, and no other change in the film's vibrations or edges. To see whether the glass itself had relaxed, each of r²SCAN's forms was undone and relaxed, which can miss a gain. A form one hop away wasn't, and may include one. It's the end of a hop that was recorded, and others may end lower. In, Ga and Zn count as bonded to O, F or N within 2.65, 2.35 and 2.5 Å, and to Cl within 0.35 more. Two anions are bonded within 2.1 Å, or 2.3 with Cl. A metal's count of O leaves out an added O₂. Its bond to O is broken or made if it passes that length by 0.15 Å on both sides. Coordinates are in Å from the middle of the defect's anions, or from the O that has most of a lone hole, as are a form's distances to the chosen site and to other forms. The film's change leaves out any atom that is added or taken out, with its bonds.", "film's_making": "The film is modelled by 7 cubic, periodic and stoichiometric cells of 168 atoms, with no surface and no hydrogen of their own. A learned potential cooled each from a melt, at 10 K/ps from 1,900 to 700 K, at no pressure. 1 more of this film's cells was dropped for beginning to crystallise. r²SCAN relaxed the cells to zero pressure, though a cube keeps a shear stress of about 1 GPa, and aged them: it put a vacancy (neutral, and +2) or a proton at each O, or a hydride beside each metal atom, relaxed, undid that and relaxed again, and kept any form that was over 0.04 eV lower with no O–O or metal–metal bond. A wider search can still find lower ones. A sputtered or ALD film isn't made so, and its structure may differ.", "known_errors": "At 30 sites of ten such defects in three compositions, r²SCAN's search was repeated with up to twice the starts and other random shakes. Of their 55 forms, 51 kept their energy within 0.05 eV. The other four differed by 0.3 to 0.5 eV (20 to 35% of r²SCAN's mean gap), two each way, so a search can miss a lower form. In cells four times as large, relaxed again in r²SCAN at the lower cutoff and with no new search, 55 formation energies moved by 0.13 eV, and 39 levels by 0.12 (root mean squares; both about 9% of that gap). Those of charged added O, of two holes and of two trapped electrons moved by up to 0.5. At the same structures, 16 r²SCAN levels differed in VASP by 0.04 eV, and 47 formation energies by 0.08 (root mean squares; 3 and 6% of that gap). From each method's conduction edge, 27 two-electron levels of added O, and of N, F or Cl in an O's place, lay on average 0.60 eV higher in r²SCAN than in the RPA with G₀W₀'s edge, and 0.42 higher in HSE06 (20 and 14% of G₀W₀'s gap). DD-PBE0's and HISS's differed from the RPA's by 2 and 4% of it (root mean squares).", "lab_check": "No energy or level of this defect in an amorphous film was compared with a measurement, so those and their trends with composition are unchecked. In crystals, the enthalpies of making Zn₃N₂, GaN and InN from their metals' oxides and N₂, with O₂ given off, were compared with measured ones, at 298 K and with r²SCAN's harmonic modes. HSE06's were 8% too low (0.39 eV for each N; a root mean square), which misses our bar of 0.2 eV, DD-PBE0's 8%, r²SCAN's 6% and HISS's 3%. HSE06's changes between metals were off by 22% of the measured changes, within our bar of 50%. In crystalline ZnO, the (0/−1) level's depth under the conduction edge was compared with a measured optical threshold. HSE06's was 45% too shallow (0.95 eV), which misses our bar of 0.3 eV, r²SCAN's 72%, DD-PBE0's 30% and HISS's 27%, though a threshold can overstate a level's depth. There HSE06 puts most of the neutral form's hole on N, as is observed. The level's change between oxides is unchecked. HSE06's gap of amorphous InGaZnO₄ is 21% under measured ones, and DD-PBE0's and HISS's are 8 to 9% over.", "cell": {"atoms": "In36 Ga12 Zn24 O96", "side_Å": 13.04, "film's_density_g/cm³": 6.19}, "site": "cell 3, site 135 (In2Ga), an O that was chosen at random, apart from its cell's others", "that_O_in_the_perfect_film": {"its_metals_(and_how_many_O_each_has)": "Ga at 1.80 Å (4 O), In at 2.07 Å (5 O), In at 2.24 Å (6 O)", "Bader_charge_e": -1.29, "electron's_potential_energy_over_the_mean_at_O_eV": 0.03, "atoms_within_3.5_Å_of_it_xyz": "O 0.00 0.00 0.00; Ga 0.58 -1.68 0.26; In 0.74 1.67 0.96; In -1.47 0.94 -1.40; O -0.33 2.57 -0.71; O 2.42 -1.60 0.15; O -2.78 0.89 0.42; O -0.19 -2.86 -0.97; O 0.42 -2.21 2.03; O -1.89 -0.93 -2.24; O 1.92 0.33 2.45; Ga -2.03 -2.46 -1.21; Zn 0.50 -0.80 3.36"}, "cell's_gap_eV": {"r²SCAN": 1.14, "HSE06": 2.22, "DD-PBE0": 3.0, "HISS": 3.11, "HSE06, relaxed": 2.29}, "calculated_static_permittivity_in_the_correction": 13.9, "charges": [{"charge": "+1", "starting_structures": "31", "it_is": "N bonded to an O", "bonds": ["O–N at 1.509 Å"], "its_anions": [{"atom": "O", "its_metals_(and_how_many_O_each_has)": "Zn at 2.03 Å (4 O), In at 2.39 Å (6 O), In at 2.57 Å (5 O)", "Bader_charge_e": -0.87}, {"atom": "N", "its_metals_(and_how_many_O_each_has)": "Ga at 1.92 Å (3 O), In at 2.19 Å (4 O), In at 2.25 Å (5 O)", "Bader_charge_e": -0.89}], "from_the_chosen_site_Å": 1.38, "film's_change": {"furthest_move": "O by 0.97 Å", "move_over_0.5_Å": "1 O", "bonds_broken": "1 In–O and 1 Zn–O"}, "atoms_within_3.5_Å_xyz": "O -0.72 0.14 0.19; N 0.72 -0.14 -0.19; In 0.10 0.73 -2.18; Ga 1.61 -1.83 -0.01; In 1.94 1.54 0.50; Zn -1.35 0.39 2.10; O 1.17 2.33 -1.35; In -2.89 -0.73 -0.30; O -0.56 -1.16 -2.77; O 0.31 0.36 3.12; Ga -0.75 -2.66 -1.70; O -1.92 -2.61 -0.33; O 1.67 -2.40 1.74; O -1.86 1.45 -2.54; O 1.05 -3.05 -1.33", "its_own_atoms'_wavenumbers_cm⁻¹": [794, 621, 446, 349, 298, 214], "highest_filled_Kohn–Sham_level,_where_it's_over_the_valence_edge_and_lies_at_the_defect,_from_the_conduction_edge_eV": {"r²SCAN": -0.88, "HSE06": -1.85, "DD-PBE0": -2.63, "HISS": -2.71, "HSE06, relaxed": -1.77}, "formation_energy_eV": {"r²SCAN": 4.64, "HSE06": 4.73, "DD-PBE0": 5.09, "HISS": 5.3, "HSE06, relaxed": 4.76}, "of_which_the_images'_correction_in_r²SCAN_eV": 0.09, "to_add_for_a_free_energy_eV": {"against": "1 bar of N₂ and 0.2 bar of O₂"}}, {"charge": "0", "starting_structures": "7, of which 1 shared their charge with a band, or had no bond to hold it", "its_anions": [{"atom": "N", "its_metals_(and_how_many_O_each_has)": "Ga at 1.86 Å (3 O), In at 2.10 Å (4 O), In at 2.22 Å (5 O)", "Bader_charge_e": -1.13, "spin": 0.77}], "atoms_with_at_least_0.1_of_the_hole's_spin": [{"atom": "N", "its_metals_(and_how_many_O_each_has)": "Ga at 1.86 Å (3 O), In at 2.10 Å (4 O), In at 2.22 Å (5 O)", "Bader_charge_e": -1.13, "spin": 0.77, "is_the_defect's_own_atom": true}, {"atom": "O", "its_metals_(and_how_many_O_each_has)": "Zn at 1.96 Å (4 O), In at 2.09 Å (6 O), In at 2.25 Å (5 O)", "Bader_charge_e": -1.24, "spin": 0.11, "from_the_first_Å": 2.75, "is_the_defect's_own_atom": false}], "from_the_chosen_site_Å": 0.06, "film's_change": {"furthest_move": "O by 0.23 Å"}, "atoms_within_3.5_Å_xyz": "N 0.00 0.00 0.00; Ga 0.55 -1.74 0.36; In 0.71 1.70 1.01; In -1.42 0.93 -1.44; O -2.61 0.73 0.45; O -0.34 2.63 -0.70; O 2.40 -1.62 0.25; O -0.19 -2.91 -0.90; O -1.90 -0.97 -2.25; O 0.40 -2.24 2.12; O 1.96 0.30 2.57; Ga -2.02 -2.48 -1.20", "formation_energy_eV": {"r²SCAN": 4.56, "HSE06": 4.62, "DD-PBE0": 4.62, "HISS": 4.71, "HSE06, relaxed": 4.62}}, {"charge": "−1", "starting_structures": "25", "it_is": "a nitride ion", "its_anions": [{"atom": "N", "its_metals_(and_how_many_O_each_has)": "Ga at 1.84 Å (3 O), In at 2.12 Å (4 O), Zn at 2.12 Å (3 O), In at 2.27 Å (5 O)", "Bader_charge_e": -1.53}], "from_the_chosen_site_Å": 0.59, "film's_change": {"furthest_move": "Zn by 1.25 Å", "move_over_0.5_Å": "1 Zn and 1 O", "bonds_broken": "2 In–O and 1 Zn–O", "bonds_made": "1 In–O"}, "atoms_within_3.5_Å_xyz": "N 0.00 0.00 0.00; Ga 1.00 -1.55 -0.03; In 1.06 1.73 0.60; Zn -1.57 -0.23 1.40; In -0.97 0.99 -1.80; O -2.51 0.93 0.12; O 0.13 2.65 -1.16; O 0.99 -2.16 1.73; O 0.34 -2.73 -1.37; O -0.60 0.51 3.06; O 2.85 -1.45 -0.24; O -1.46 -0.81 -2.76; Ga -1.45 -2.34 -1.73; O 2.42 0.37 2.17; Zn 1.01 -0.74 3.07", "its_own_atoms'_wavenumbers_cm⁻¹": [733, 496, 397], "highest_filled_Kohn–Sham_level,_where_it's_over_the_valence_edge_and_lies_at_the_defect,_from_the_conduction_edge_eV": {"HSE06": -1.78, "DD-PBE0": -2.55, "HISS": -2.56, "HSE06, relaxed": -1.84}, "formation_energy_eV": {"r²SCAN": 4.37, "HSE06": 4.11, "DD-PBE0": 3.8, "HISS": 3.98, "HSE06, relaxed": 4.06}, "of_which_the_images'_correction_in_r²SCAN_eV": 0.08, "to_add_for_a_free_energy_eV": {"against": "1 bar of N₂ and 0.2 bar of O₂", "100 °C": -0.05}}], "between_the_charges'_forms_in_r²SCAN_Å": {"+1 and 0": 1.4, "+1 and −1": 0.9, "0 and −1": 0.6}, "levels_from_the_conduction_edge_eV": {"(+1/−1)": {"r²SCAN": -0.14, "HSE06": -0.31, "DD-PBE0": -0.65, "HISS": -0.66, "HSE06, relaxed": -0.35}, "(+1/0)": {"r²SCAN": -0.09, "HSE06": -0.11, "DD-PBE0": -0.47, "HISS": -0.59, "HSE06, relaxed": -0.14}, "(0/−1)": {"r²SCAN": -0.19, "HSE06": -0.5, "DD-PBE0": -0.83, "HISS": -0.72, "HSE06, relaxed": -0.55}}, "those_levels_over_the_valence_edge_eV": {"(+1/−1)": {"r²SCAN": 1.0, "HSE06": 1.91, "DD-PBE0": 2.36, "HISS": 2.46, "HSE06, relaxed": 1.94}, "(+1/0)": {"r²SCAN": 1.06, "HSE06": 2.11, "DD-PBE0": 2.54, "HISS": 2.53, "HSE06, relaxed": 2.15}, "(0/−1)": {"r²SCAN": 0.95, "HSE06": 1.71, "DD-PBE0": 2.18, "HISS": 2.39, "HSE06, relaxed": 1.73}}, "correlation_energy_U,_the_second_electron's_level_less_the_first's_eV": {"r²SCAN": -0.11, "HSE06": -0.39, "DD-PBE0": -0.36, "HISS": -0.14, "HSE06, relaxed": -0.41}, "stablest_of_these_charges_at_the_conduction_edge,_before_any_hop": {"r²SCAN": "−1", "HSE06": "−1", "DD-PBE0": "−1", "HISS": "−1", "HSE06, relaxed": "−1"}, "those_methods_agree_on_it": true, "formation_energy_of_this_site's_bare_vacancy,_before_any_settling_elsewhere,_by_charge_eV": {"+2": {"r²SCAN": 2.76, "HSE06": 2.81, "DD-PBE0": 3.51, "HISS": 3.62, "HSE06, relaxed": 2.89}, "0": {"r²SCAN": 3.38, "HSE06": 3.16, "DD-PBE0": 3.19, "HISS": 3.55, "HSE06, relaxed": 3.16}}, "energy_of_filling_it_from_½N₂,_with_electrons_at_the_conduction_edge_eV": {"from charge 0 to −1": {"r²SCAN": 0.98, "HSE06": 0.96, "DD-PBE0": 0.61, "HISS": 0.44, "HSE06, relaxed": 0.91}, "from charge +2 to −1": {"r²SCAN": 1.61, "HSE06": 1.3, "DD-PBE0": 0.29, "HISS": 0.36, "HSE06, relaxed": 1.17}}, "note_on_the_runs": "A run of rough relaxations has up to four, with the time of all and the steps of the longest.", "run_times": ["rough r²SCAN relaxations of a search, in our DFT code, 25 runs (168 atoms): 118 to 1,122 s each on 4 vCPUs (AMD EPYC, Intel Xeon).", "relaxations with a learned potential, and not DFT, 2 runs (168 atoms): 7 s each on one shared H100.", "r²SCAN relaxation and single point, in our DFT code, 4 runs (168 atoms): 272 to 972 s each on 8 vCPUs (AMD EPYC, Intel Xeon).", "single points in HSE06, DD-PBE0, HISS, with the search for lower states, in our DFT code, 3 runs (168 atoms): 44 to 121 s each on one H100.", "HSE06 relaxation and single point, in our DFT code, 3 runs (168 atoms): 27 to 53 s each on one H100.", "r²SCAN force constants by finite differences, in our DFT code, 3 runs (168 atoms): 254 to 1,060 s each on 8 vCPUs (AMD EPYC, Intel Xeon).", "the molecule N₂ in each method, with its modes, in our DFT code (2 atoms): 130 s on 8 vCPUs (AMD EPYC).", "the molecule O₂ in each method, in our DFT code (2 atoms): 46 s on one H200.", "rough r²SCAN relaxations of a search, in our DFT code (168 atoms): 52 s on 8 vCPUs (AMD EPYC).", "single points in HSE06, DD-PBE0, HISS, with the search for lower states, in our DFT code (168 atoms): 52 s on one H200.", "HSE06 relaxation and single point, in our DFT code (168 atoms): 31 s on one H200.", "single points in r²SCAN, HSE06, DD-PBE0, HISS, with the search for lower states, in our DFT code (168 atoms): 130 s on one H200.", "single points in HSE06, with the search for lower states, in our DFT code (168 atoms): 42 s on one H200."]}